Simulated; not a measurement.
{"formula": "SrAl2Ge2O8", "space_group": "C2/c", "property": "refractive index and optical absorption", "method": {"name": "r²SCAN by independent particles, moved to HSE06's gap, without excitons, local fields, phonons or spin–orbit coupling", "program": "dft", "known_error": "In our tests on 54 crystals with direct gaps over 1.2 eV, it missed the refractive index measured below the gap by 3% on average, while Abbe numbers were about a quarter too high, and absorption near the edge was often only half the measured."}, "notes": ["The remaining notes are on the crystal's structure and ground state.", "The gap in r²SCAN is typically 20 to 30% too narrow, by our tests."], "values": {"refractive_index_at_long_wavelengths": 1.61, "electronic_permittivity": 2.58, "refractive_index_at_589_nm": 1.62, "refractive_index_at_589_nm_by_polarisation": {"at 36° from a": 1.61, "along b": 1.62, "at 26° from c": 1.63}, "birefringence_at_long_wavelengths": 0.026, "birefringence_at_589_nm": 0.027, "abbe_number": 59, "onset_of_direct_absorption_at_1_per_μm_eV": 6.3, "onset_above_band_gap_eV": 0.53, "onset_of_direct_absorption_at_10_per_μm_eV": 6.94, "direct_absorption_at_589_nm_per_μm": 0, "efficiency_of_an_ideal_solar_cell_0.5_μm_thick_by_direct_absorption_percent": 0.0}, "structure": {"cell": {"a": 13.394, "b": 13.324, "c": 8.585, "beta": 100.21}, "sites": [["Sr", "8f", 0.1857, 0.25, 0.198], ["Al", "8f", 0.0798, 0.367, 0.5143], ["Al", "8f", 0.1363, 0.0759, 0.8885], ["Ge", "8f", 0.0798, 0.1345, 0.5119], ["Ge", "8f", 0.1384, 0.4239, 0.8914], ["O", "8f", 0.051, 0.1312, 0.9962], ["O", "8f", 0.0515, 0.3701, 0.9961], ["O", "8f", 0.1084, 0.2511, 0.4352], ["O", "8f", 0.1241, 0.0533, 0.3818], ["O", "8f", 0.1276, 0.4474, 0.3845], ["O", "8f", 0.1459, 0.1285, 0.7055], ["O", "8f", 0.1454, 0.3709, 0.7088], ["O", "8f", 0.2489, 0.1265, 0.9986]], "relaxed_in": "r²SCAN", "starting_structure": "a guess, made by putting other elements into another crystal's structure, and relaxing or resizing it with learned potentials"}, "ground_state": {"method": "r²SCAN", "program": "dft", "energy_above_hull_meV_per_atom": 12, "magnetic_order": "none"}, "notes_on_the_results": {"notes": ["Every transition is moved up by 1.17 eV, which makes the least direct gap 5.78 eV, as in HSE06. That is also its band gap, to within 0.02 eV.", "The transition across r²SCAN's least direct gap, at Γ, is forbidden or nearly so: its Kane energy 2|p|²/m is under 0.01 eV. The first transition at that point whose mean Kane energy is 1 eV or more lies 0.50 eV higher.", "Direct absorption that is under 1 per μm, but can still matter in a thick piece, begins at the least direct gap of 5.78 eV.", "Some polarisation reaches 1 per μm at 6.23 eV, and at 6.53 eV all of them do, a spread of 0.30 eV. The first polarisation lies at 39° from a and the last at 12° from c, 74° apart.", "Up to 13 eV, the mean ε₂, smoothed by 0.1 eV, has a peak of 2.4 at 10.7 eV.", "The onsets share the error of HSE06's gap. In our tests on crystals other than halides to which it gave 4 to 6 eV, HSE06 missed 14 measured band gaps by 0.4 eV on average, nearly always too narrow, and 28 edges of absorption by as much, either way."]}, "run_times": {"this_property": ["HSE06 single point with band energies (52 atoms, 8 k-points, bands at 3 k-points): 31 s on 32 vCPUs (AMD EPYC).", "r²SCAN single point with independent-particle optics (52 atoms, 30 k-points, 363 bands, k·p interpolation between the k-points): 88 s on 16 vCPUs (AMD EPYC).", "r²SCAN single point with independent-particle optics (52 atoms, 30 k-points, 1 k-point for the optics, 119 empty bands): 36 s on 16 vCPUs (AMD EPYC).", "Together these used 50 vCPU-minutes."]}}